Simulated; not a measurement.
{"fragment": "CHCHCHCHCH", "formula": "C5H5", "face": "CoSi₂(110)", "about": "Part of a network of reactions for the thermal atomic layer deposition of CoSi2 on itself. The slab was cut from the crystal at rev-vdW-DF2's lattice (a = 5.349 Å), and is 7.6 Å thick, with its lowest 60% of atoms held and Co and Si outermost. In rev-vdW-DF2 its surface energy is 16% above that of the lowest face that was tried, (111), at chemical potentials midway between those of the film's equilibria with its two neighbouring solids. In rev-vdW-DF2's tests of this slab with Cl, CO and an adatom, a finer k-mesh than the energies' moved an energy of adsorption by up to 0.03 eV (1.8%), a wider cell (where the site was the same) by 0.02 eV (1.3%), and more held layers by 0.03 eV (1.8%), where the percentages are of those energies' mean size.", "method": "Plane-wave PAW DFT. rev-vdW-DF2 made the structures and vibrations, from starts that learned potentials proposed, and r²SCAN+rVV10, optB88-vdW and RPBE are single points on those structures. optB88-vdW is close kin to rev-vdW-DF2, so their agreement shows little, and RPBE has no dispersion, so it binds large fragments too weakly. A star marks what is adsorbed. Each fragment is alone in its cell on a clean face, where a film that grows is crowded and rough. Energies are electronic, with no zero-point energy unless they say so. The slab is Co30Si60, with its lowest 54 atoms held, in a cell of 1.21 nm² by 25 Å, with a dipole correction. Its k-mesh is 2×2 shifted for structures and 3×3 shifted for energies, which are extrapolated from a Gaussian smearing of 0.2 eV. Each energy had a search for lower electronic states. rev-vdW-DF2's also tested for a magnet, and the other methods have spin only where it found one. Free molecules and solids were relaxed in rev-vdW-DF2 too, in cells and meshes of their own, and each method has one cutoff for them and the slab. Atoms count as bonded within 1.22 times the sum of their covalent radii plus 0.1 Å, and hollows of different stacking aren't told apart. Wavenumbers are with the slab held still, so by the reduced mass the stretch of a bond to one of its atoms is too low, by up to about half where that atom is much the lighter.", "search": "The learned potential PET-MAD relaxed 112 starts, which were made by docking it at random sites. It then tried 96 changes to the lowest. Another learned potential relaxed 144 more starts. DFT relaxed 5 of the proposed structures.", "known_errors": ["Against 9 binding energies of H, O and small molecules on Ru, Rh and Ir, derived from measurements, the mean absolute error was 0.33 eV (29% of the mean size) in rev-vdW-DF2, 0.49 (43%) in r²SCAN+rVV10, 0.33 (29%) in optB88-vdW and 0.29 (25%) in RPBE. In rev-vdW-DF2, all of them were too strong. RPBE's error is mostly that of NH₃ and two alkanes, which it binds too weakly or not at all. In rev-vdW-DF2, 7 differences between them of over 0.2 eV (0.61 on average) were 25% off, and 100% had the right sign. So rev-vdW-DF2 missed our pass mark (0.2 eV and 25%, with differences under 50% off and 85% right in sign). Trends between faces are barely tested. No measured case had a halogen, a precursor or a large ligand, or was on Mo or a compound.", "A random 75 early fragments were searched again, about three times as hard and from another seed. In rev-vdW-DF2 that found a state over 0.1 eV lower (3% of a mean formation energy) in 6 of them, by at most 0.8 eV. The larger ones among them had had about 50 to 65 starts on PET-MAD, where later ones have 112."], "first_starts_that_became_something_else_on_PET-MAD": {"cyclo[CH(CHCH)CHCH]*": 4, "(Cp)*": 3, "CHCHCHCCH* + H*": 2, "cyclo[CH(CH)CHCHCH]*": 1}, "formation_energy_eV": {"reaction": "5 CH4(g) → CHCHCHCHCH* + 7.5 H2(g)", "rev-vdW-DF2": 4.92, "r²SCAN+rVV10": 5.37, "optB88-vdW": 4.91, "RPBE": 6.53, "range": "1.62 eV, 30% of their mean size (0.46 eV without RPBE)", "signs": "agree"}, "in_rev-vdW-DF2": {"bonded": "C to 1 Co and 1 Si (×2); C to 1 Co", "bonds_to_the_slab_Å": {"C1–Si(s)": [1.83], "C1–Co(s)": [2.29], "C7–Co(s)": [2.2], "C9–Si(s)": [1.87], "C9–Co(s)": [2.04]}, "own_bonds_Å": {"C1–C3": 1.43, "C3–C5": 1.38, "C5–C7": 1.44, "C7–C9": 1.43}, "bader_charge_e": -1.68, "bader_charges_e": {"C1": -0.87, "C3": -0.01, "C5": -0.02, "C7": -0.08, "C9": -0.85}, "work_function_eV": {"clean": 5.09, "with_it": 4.73}, "d_band_centre_of_the_bonded_atoms_when_clean_eV": -1.17, "largest_move_of_a_slab_atom_Å": 0.16, "wavenumbers_cm-1": "98 145 201 236 309 343 431 467 575 639 689 756 792 856 888 914 926 1062 1118 1171 1222 1257 1380 1415 1489 2957 3013 3019 3027 3051", "poses_and_their_eV_above_it_on_the_structures_mesh": [["C to 1 Co and 1 Si (×2); C to 1 Co", 0.0], ["C to 1 Co and 1 Si (×2); C to 1 Co (×2); C to 1 Si", 0.01], ["C to 1 Co and 1 Si (×2); C to 1 Co; C to 1 Si", 0.05], ["C to 1 Co and 1 Si (×2)", 0.12]], "structure_Å": "C1 0.00 0.00 1.53; H2 -0.97 0.49 1.69; C3 0.79 -0.21 2.70; H4 0.64 0.51 3.52; C5 1.74 -1.19 2.93; H6 2.37 -1.05 3.82; C7 2.05 -2.37 2.16; H8 2.96 -2.88 2.47; C9 1.15 -3.08 1.32; H10 0.07 -2.85 1.40; Co(s) 0.98 1.51 0.11; Si(s) 0.42 -0.76 -0.08; Co(s) 2.29 -2.03 0.00; Si(s) 1.67 -4.39 0.10"}, "run_times": ["a search for a fragment's poses with the learned potential PET-MAD (100 atoms): 2,064 s on 16 vCPUs (Intel Xeon).", "relaxations with a learned potential, and not DFT (100 atoms): 25 s on one shared H100.", "rev-vdW-DF2 relaxation of a slab, 6 runs (90 to 100 atoms): 25 to 182 s each on 16 vCPUs (AMD EPYC, Intel Xeon).", "rev-vdW-DF2 single point on a slab, with a search for lower electronic states, 4 runs (90 to 100 atoms): 59 to 873 s each on 16 vCPUs (AMD EPYC, Intel Xeon).", "r²SCAN+rVV10 single point on a slab, with a search for lower electronic states, 2 runs (90 to 100 atoms): 132 to 249 s each on 16 vCPUs (AMD EPYC, Intel Xeon).", "optB88-vdW single point on a slab, with a search for lower electronic states, 2 runs (90 to 100 atoms): 51 to 154 s each on 16 vCPUs (AMD EPYC, Intel Xeon).", "RPBE single point on a slab, with a search for lower electronic states, 2 runs (90 to 100 atoms): 38 to 57 s each on 16 vCPUs (AMD EPYC).", "rev-vdW-DF2 force constants of an adsorbate by finite differences in the DFT code, 2 runs (100 atoms): 589 to 606 s each on 16 vCPUs (AMD EPYC)."]}